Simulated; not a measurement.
{"kind": "the pinning of a ferroelectric domain wall by a point defect", "material": "HfO₂", "phase": "the polar orthorhombic phase (Pca2₁), with its long axis a, its polar and spacer layers of oxygen stacked along b, and its polar axis c. Its non-polar parent is taken as the cubic fluorite", "condition": "on its own relaxed lattice", "wall": "180° wall on (010), with the tetragonal pattern reversed and the polar layers in register, which is locally Pbca", "domains": "B is A under the operation (a,b,−c) about a cation's site of the cubic fluorite. The tetragonal pattern is the oxygen columns' alternating shift along a.", "route": "As the wall moves, the threefold oxygens pass through the cations' plane, into the next tetrahedron along c. A layer that is half switched shears towards the monoclinic phase, and isn't counted as a form of this wall.", "defect": "Sr in place of Hf paired with a vacancy of O, neutral", "site": "at (0, 0, 0) and (0.25, −0.25, −0.25) of the non-polar parent's cell. The oxygen's site has 3 cation neighbours in A and 3 in B", "method": "Plane-wave PAW DFT at 0 K, with no applied field and no zero-point energy, in our DFT code, whose builds are named with the runs below. The main method is r²SCAN+rVV10, on whose forces the structures were relaxed. The periodic cell has 168 sites and two walls, and is 35 Å long. Its vectors are held at the clean cell's, midway through a step. The defect repeats every 7.3 Å along the wall, one to 53 Å², and every energy is for that area. One wall was put at 4 places, 5.0 Å apart. At each, the defect began on its own site, wherever the switching had carried that, and its diffusion wasn't searched. Deep in a domain the defect lies 11.9 Å or more from either wall. Each time DFT relaxed it, the learned potential PET-MAD then relaxed 11 shaken copies, and DFT tried the lowest other forms that it found, and those from the wall's other places, if any. PET-MAD also relaxed up to 23 starts each time with one nearby oxygen moved by about 1 Å. DFT tried up to three low forms from those, and any like forms from the other places, short of a hop, which lowered 1 of the 6 structures, by up to 0.01 eV. Switching carries one part of the defect along, and a wall that leaves it behind wasn't calculated. A wall's stated distance leaves out any slide or lean of under a fifth of a step. At its lowest place, the host's moves and any empty site count from a clean cell whose wall lies only about there, which can shift them by 0.1 Å or more. A climbing elastic band joins each place to the next. It began on the clean wall's path, and on another too where PET-MAD found a lower one from other orders of the moving rows. The values in r²SCAN, PBEsol, LDA and HSE06 are single points on the main method's structures, stretched to each one's own lattice, which tend to agree better than separate relaxations would. Our DFT code's energies are on a shifted 2×2×1 k-mesh, at a cutoff of 540 eV (510 in HSE06). Its search for lower electronic states was on for each of those points, which were closed shells, without spin.", "numerical_checks": "For 55 cases in AlN, GaN and ZnO, a cell of 1.5 or 2 times the area, with longer columns, changed 54 bindings by 0.012 eV on average (7% of their mean size, and 0.15 eV at most, though some under 0.04 eV rose by half or more), and one by 0.22 eV, or 46% (GaN's N vacancy with a charge of +3, which took another form in the wider cell). But the barrier through the defect, less the clean wall's, fell in 46 of the 47 that have one, on average by about 100% of its mean size, and in nine enough to change its sign. For three defects in PbTiO₃, at 2.25 times the area, those two changes were 27% and 87%. For six at HfO₂'s Pbca wall, at twice the area, they were 7% and 104%, and for a charged vacancy the second changed sign. At another of HfO₂'s (010) walls three bindings fell by 8 to 38%, most for a charged vacancy that had held the wall partway through a step. So barriers, and such bindings, hold only for the cell that is named. Other walls of fluorites, and the niobates, hadn't been compared so. In 16 cases VASP's bindings on the same structures differed by 4% on average. Three times as many shaken copies changed none of 15 defects in AlN, HfO₂ and PbTiO₃ by over 1 meV, but shakes can miss a lower form altogether. Only fluorites can have had such starts, and the method says if they did. ", "series": ["The 180° wall on (010), with the tetragonal pattern reversed and the polar layers in register, which is locally Pbca, moving so that the threefold oxygens pass through the cations' plane, into the next tetrahedron along c, in HfO₂, on its own relaxed lattice, with a defect at (0, 0, 0) and (0.25, −0.25, −0.25) of the non-polar parent's cell, in a supercell of 168 sites, changing the defect", "The 180° wall on (010), with the tetragonal pattern reversed and the polar layers in register, which is locally Pbca, moving so that the threefold oxygens pass through the cations' plane, into the next tetrahedron along c, with Sr in place of a cation paired with a vacancy of O, neutral, at (0, 0, 0) and (0.25, −0.25, −0.25) of the non-polar parent's cell, in a supercell of 168 sites, changing the crystal"], "lab_check": "No measured wall energy, barrier or binding energy was found for HfO₂ or ZrO₂, so these values are unchecked. Of the first twelve 180° walls calculated in Hf₀.₅Zr₀.₅O₂, the main method's lowest is the one that is locally Pbca, which is the one that has been imaged (PMC8814215). That is a weak test, since earlier calculations agree. A preprint's line scans find more La at two of HfO₂'s walls than in the domains (arXiv:2603.15041), and our mark, set beforehand, was that La paired with a vacancy binds by over 0.05 eV at more than half of the walls. It does so at four of the six that were calculated, one of them by only 0.07 eV, and the other two give no binding, since the vacancy hops. That too is weak, as it tests only a sign, and our rule for telling a hop was settled after those runs.", "doubts": ["Some of these results are doubtful; see the notes after them."], "frame": "The wall lies in the xy plane, with the domain A above it and B below, and a step moves it upwards, so that B grows. From the non-polar parent, A's cations are shifted against its anions towards +x, and B's towards −x, and at a 90° wall both towards +z as well. A row is a line of atoms along x.", "clean_wall's_barrier_eV": {"r²SCAN+rVV10": 0.826, "r²SCAN": 0.856, "PBEsol": 0.806, "LDA": 0.84, "HSE06": 0.93}, "barrier_of_the_step_through_the_defect_upwards_and_downwards_eV": {"r²SCAN+rVV10": [1.36, 0.92], "r²SCAN": [1.384, 0.996], "PBEsol": [1.311, 0.876], "LDA": [1.368, 0.827], "HSE06": [1.465, 1.066]}, "agreement": "The methods agree on the sign of the barrier of the step through the defect, as the mean of its two directions, less the clean wall's, and span 23% of the largest value.", "as_the_wall_passes": {"states": ["defect deep in A", "wall 8.1 Å below the pair's middle", "top of band 1", "wall 3.1 Å below the pair's middle", "top of band 2", "wall 1.9 Å above the pair's middle, in a changed form", "top of band 3, after a hop", "wall 6.9 Å above the pair's middle, in a changed form", "defect deep in B, in a changed form"], "energies_eV": {"r²SCAN+rVV10": [0.0, -0.003, 0.773, 0.04, 1.4, 0.48, 0.796, -0.201, -0.228], "r²SCAN": [0.0, -0.006, 0.782, 0.021, 1.404, 0.409, 0.802, -0.181, -0.199], "PBEsol": [0.0, -0.005, 0.74, 0.02, 1.331, 0.454, 0.759, -0.17, -0.193], "LDA": [0.0, -0.003, 0.794, 0.041, 1.409, 0.582, 0.804, -0.203, -0.244], "HSE06": [0.0, -0.005, 0.862, 0.027, 1.491, 0.426, 0.867, -0.195, -0.222]}}, "in_r²SCAN+rVV10": {"clean_wall_energy_mJ_per_m2": -39, "single_domain": {"lattice_Å": {"a": 5.231, "b": 5.018, "c": 5.043}, "change_of_polarisation_as_the_wall_passes_by_Berry_phases_µC_per_cm2": 136.1}, "deep_in_A": {"Sr in place of Hf": {"distances_to_the_nearest_counter_ions_Å": [2.3, 2.32, 2.36, 2.4, 2.4, 2.48, 2.67, 3.64], "Bader_charge": 1.59}, "a vacancy of O": {"distances_of_the_nearest_counter_ions_from_the_empty_site_Å": [2.01, 2.26, 2.42, 3.3]}, "from_the_first_part_to_the_second_Å": [-1.75, 0.52, -0.83], "furthest_move_of_a_host_atom": "O, by 0.58 Å"}, "deep_in_B": {"Sr in place of Hf": {"distances_to_the_nearest_counter_ions_Å": [2.38, 2.4, 2.45, 2.45, 2.5, 2.52, 2.52, 2.57], "Bader_charge": 1.59}, "a vacancy of O": {"distances_of_the_nearest_counter_ions_from_the_empty_site_Å": [2.06, 2.25, 2.31, 3.25]}, "from_the_first_part_to_the_second_Å": [-3.08, 0.62, -0.83], "furthest_move_of_a_host_atom": "O, by 1.54 Å"}, "at_the_lowest_of_the_wall's_places": {"Sr in place of Hf": {"distances_to_the_nearest_counter_ions_Å": [2.38, 2.4, 2.42, 2.47, 2.5, 2.52, 2.54, 2.58], "Bader_charge": 1.59}, "a vacancy of O": {"distances_of_the_nearest_counter_ions_from_the_empty_site_Å": [2.05, 2.26, 2.31, 3.22]}, "from_the_first_part_to_the_second_Å": [-3.06, 0.6, -0.81], "furthest_move_of_a_host_atom": "O, by 1.61 Å"}}, "from_the_last_filled_level_to_the_first_empty_one_on_the_k-mesh_deep_in_A_deep_in_B_and_at_the_lowest_place_eV": {"r²SCAN+rVV10": [4.2, 4.47, 4.49], "HSE06": [5.29, 5.62, 5.64], "with_the_walls_and_no_defect": {"r²SCAN+rVV10": 5.1, "HSE06": 6.25}}, "structure_in_r²SCAN+rVV10": {"about": "The atoms within 3.9 Å of the first-named part of the defect at the lowest of the wall's places, in Å from it.", "atoms": ["Sr 0.000 0.000 0.000", "O 1.477 -1.340 1.291", "O -1.135 -1.646 1.330", "O 1.291 1.720 -1.114", "O -1.266 1.325 1.652", "O -1.975 1.093 -1.077", "O 1.316 -1.662 -1.371", "O 1.462 1.306 1.615", "O -1.491 -1.587 -1.392", "Hf -2.310 -0.276 2.510", "Hf -2.372 -0.168 -2.580", "Hf -2.394 2.563 0.202", "Hf 2.744 2.317 0.248", "O -0.503 -0.752 3.501", "Hf -0.065 -2.605 -2.515", "Hf 0.217 -2.597 2.529", "Hf 0.176 2.643 2.565", "Hf 2.647 -0.240 2.580", "Hf -2.300 -2.914 0.248", "Hf 2.661 -0.336 -2.594", "Hf 0.258 2.759 -2.523", "Hf 2.649 -2.668 0.202", "O -1.060 1.193 -3.530"]}, "notes_on_the_results": {"doubts": ["Deep in B the defect shifted 2 of the rows beside it by over a third of a reversal.", "In 1 of the 9 states, which are marked below, the vacancy's layer has mostly reversed by the other route, which amounts to a hop with the wall a step from where it's said to be. Their energies include that hop, so no binding, barrier or difference between the domains is given that would rest on them.", "In 3 of the 6 relaxed structures, which are marked below, a host atom lies over 1 Å from its place in the clean cell, so the defect has changed its form there. Any value that rests on them includes that change, which in so narrow a cell can take in a whole layer of oxygen. Such a layer can be half reversed, so the wall's stated distances are then only nominal, a lower form at one place may have been refused as another's, and one step's barrier isn't like for like with other defects'.", "Deep in A the search also found a form that is 0.44 eV lower in r²SCAN+rVV10. It isn't counted, since an atom had hopped or too much of the host had moved, so the form that is counted is only metastable.", "A changed form is counted elsewhere, and may be much like one that runs on into a hop in a domain. So no binding, highest climb or difference between the domains is given.", "Band 3 has more humps than its images resolve, so a lower form or path may have been missed.", "Band 3 passes a form that lies at least 72 meV below both its ends (7% of its height), which the values leave out.", "Band 3 has a well on its way. Between its images the highest climbs, upwards and downwards, are 0.98 and 1.07 eV in r²SCAN+rVV10, while the other values count only its top and its ends."]}, "run_times": ["r²SCAN+rVV10 relaxation of the unit cell in our DFT code, with starts or steps proposed by the learned potential PET-MAD, and its Berry phases (12 atoms): 73 s on 8 vCPUs (AMD EPYC).", "r²SCAN+rVV10 relaxations and elastic bands of a clean wall in our DFT code, with starts or steps proposed by the learned potential PET-MAD (84 atoms): 2,595 s on 8 vCPUs (AMD EPYC).", "r²SCAN+rVV10 single points in our DFT code, with a search for lower electronic states, 2 runs (84 to 168 atoms): 558 to 1,245 s each on 8 vCPUs (AMD EPYC).", "r²SCAN+rVV10 relaxations and elastic bands of the clean wall in the defect's cell, in our DFT code, with starts or steps proposed by the learned potential PET-MAD (168 atoms): 2,444 s on 16 vCPUs (AMD EPYC).", "r²SCAN+rVV10 relaxations of the defect with the wall at one place, in our DFT code, with starts or steps proposed by the learned potential PET-MAD, 6 runs (167 atoms): 286 to 1,392 s each on 16 vCPUs (AMD EPYC, Intel Xeon).", "r²SCAN+rVV10 relaxations in our DFT code, where the defect's forms at the wall's places differed, from each other's, 2 runs (167 atoms): 1,385 to 2,129 s each on 16 vCPUs (Intel Xeon).", "a search by the learned potential PET-MAD for forms of the defect with one anion moved far, and r²SCAN+rVV10 relaxations in our DFT code of any low ones, 6 runs (167 atoms): 170 to 589 s each on 16 vCPUs (Intel Xeon).", "r²SCAN+rVV10 elastic bands of one step of the wall, in our DFT code, with starts or steps proposed by the learned potential PET-MAD, 3 runs (167 atoms): 1,486 to 5,841 s each on 16 vCPUs (AMD EPYC, Intel Xeon).", "r²SCAN relaxation of the unit cell in our DFT code, with starts or steps proposed by the learned potential PET-MAD, and its Berry phases (12 atoms): 61 s on 8 vCPUs (AMD EPYC).", "r²SCAN single points in our DFT code, with a search for lower electronic states (168 atoms): 1,211 s on 8 vCPUs (AMD EPYC).", "PBEsol relaxation of the unit cell in our DFT code, with starts or steps proposed by the learned potential PET-MAD, and its Berry phases (12 atoms): 63 s on 8 vCPUs (AMD EPYC).", "PBEsol single points in our DFT code, with a search for lower electronic states (168 atoms): 417 s on 8 vCPUs (AMD EPYC).", "LDA relaxation of the unit cell in our DFT code, with starts or steps proposed by the learned potential PET-MAD, and its Berry phases (12 atoms): 55 s on 8 vCPUs (AMD EPYC).", "LDA single points in our DFT code, with a search for lower electronic states (168 atoms): 275 s on 8 vCPUs (AMD EPYC).", "HSE06 relaxation of the unit cell in our DFT code, with starts or steps proposed by the learned potential PET-MAD (12 atoms): 63 s on 8 vCPUs (AMD EPYC).", "HSE06 single points in our DFT code, with a search for lower electronic states (168 atoms): 107 s on one H200.", "r²SCAN+rVV10 single points in our DFT code, with a search for lower electronic states (167 atoms): 1,956 s on 16 vCPUs (Intel Xeon).", "r²SCAN single points in our DFT code, with a search for lower electronic states (167 atoms): 1,617 s on 16 vCPUs (AMD EPYC).", "PBEsol single points in our DFT code, with a search for lower electronic states (167 atoms): 334 s on 16 vCPUs (Intel Xeon).", "LDA single points in our DFT code, with a search for lower electronic states (167 atoms): 384 s on 16 vCPUs (AMD EPYC).", "HSE06 single points in our DFT code, with a search for lower electronic states (167 atoms): 19,201 s on 16 vCPUs (Intel Xeon)."]}